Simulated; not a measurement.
{"formula": "MnS", "space_group": "F-43m", "property": "relaxed structure and ground state", "method": {"name": "r²SCAN+D3", "program": "dft", "in_general": "The crystal is relaxed with density functional theory in a plane-wave PAW code, using r²SCAN+D3, with spin. That is r²SCAN, a meta-GGA functional, with the D3(BJ) correction for dispersion forces. DFT starts from a learned potential's guess (PET-MAD or PET-OMat) where that lies near the starting structure, and from the starting structure too where the guess goes far. A few collinear magnetic orders are tried wherever a moment survives, and the relaxation keeps the starting symmetry unless such an order lowers it. All this is at 0 K, for perfectly ordered crystals, without zero-point energy, spin–orbit coupling or a Hubbard U. D3 adds an attraction between pairs of atoms, whose strength goes by their elements and their numbers of neighbours. It is used with Becke–Johnson damping and without its three-body term. D4 has one, but its pair terms differ too, since they depend on charges and have other fitted numbers. In the binding between layers, chains or molecules, that difference outweighed the triples in about half of 38 crystals that we compared. For some elements the pairs' strength can change abruptly with the number of neighbours, which put steps of up to 75 meV per atom in the energies of their measured crystals as we scaled the cells. Such steps turned up with Cr, Mn, Fe, Co, Ni, Ge, Mo, Tc, Ru, Pd, In, Sn, W, Re, Tl and Pb, though seldom with some of them."}, "notes": ["The dispersion term of r²SCAN+D3 can change abruptly with an atom's number of neighbours. As we scaled measured crystals' cells, this put steps of up to 75 meV per atom in the energies of some with Mn. We didn't check this crystal or its elements' references for such a step. One could make its cell and energy wrong."], "values": {"volume_Å3_per_atom": 20.85, "density_g_per_cm3": 3.47, "formation_energy_eV_per_atom": -1.164, "band_gap_eV": 2.0, "least_direct_gap_eV": 2.11, "magnetic_order": "antiferromagnetic", "net_spin_moment_μB_per_formula_unit": 0.0, "largest_atomic_spin_moment_μB": 4.09}, "structure": {"cell": {"a": 5.504}, "sites": [["Mn", "4a", 0, 0, 0], ["S", "4c", 0.25, 0.25, 0.25]], "relaxed_in": "r²SCAN+D3", "starting_structure": "a measured one from the Crystallography Open Database", "before_relaxation": {"space_group": "F-43m", "cell": {"a": 5.6}, "sites": [["Mn", "4a", 0, 0, 0], ["S", "4c", 0.25, 0.25, 0.25]]}}, "measured": ["Measured at an unlisted temperature: a = 5.600 Å (Wyckoff, Crystal Structures, volume 1, 1963; COD 9008854). The relaxed volume is 5.1% smaller."], "notes_on_the_results": {"notes": ["Relaxed MnS: space group F-43m, 2 atoms in the primitive cell, 20.85 Å³ per atom, 3.47 g/cm³", "Neighbours: Mn has 4 S at 2.38 Å [MnS₄ tetrahedron]. S has 4 Mn at 2.38 Å. The shortest Mn–Mn distance is 3.89 Å.", "Formation energy: −1.164 eV per atom, from antiferromagnetic δ-Mn (space group Im-3m, not its usual form) and orthorhombic S₈ (space group Fddd).", "Magnetism: antiferromagnetic, with no net moment. Spins are opposed in 2/3 of the Mn–Mn pairs at 3.89 Å and in 1/3 at 5.50 Å. The moments within atomic spheres, whose radii are about 0.4 of each atom's shortest bond and so grow with it, are Mn ±4.09 μB.", "This is the lowest state found from four collinear starts. On the structure relaxed from parallel spins, rougher runs with fewer k-points give the states these energies in meV per Mn, by the share of Mn–Mn pairs that are opposed: this order (2/3 at 3.97 Å and 1/3 at 5.62 Å), −185; 2/3 at 3.97 Å and none at 5.62 Å, −181; half at 3.97 Å and all at 5.62 Å, −139; parallel, 0. With each relaxed and with the full k-points, this state lies 214 meV per Mn below parallel spins.", "This order strains the crystal by up to 0.6%, which is averaged out in the structure above.", "Band gap (r²SCAN+D3): 2.00 eV, indirect. The least direct gap is 2.11 eV. That is in the zone of the magnetic cell, which is 4 times as large as the crystal's primitive cell and folds its bands."]}, "run_times": {"this_calculation": ["r²SCAN+D3 single point, 13 runs (spin-polarised): from 7 s (2 atoms, 6×6×6 k-mesh) to 79 s (8 atoms, 256 k-points) on 4 vCPUs (Intel Xeon), summing to 6.3 min.", "r²SCAN+D3 relaxation, 3 runs (spin-polarised): from 30 s (2 atoms, 432 k-points, 4 steps) to 2.4 min (8 atoms, 75 k-points, 6 steps) on 4 vCPUs (Intel Xeon), summing to 3.8 min.", "r²SCAN+D3 single point with band energies (8 atoms, 256 k-points, bands at 62 k-points, spin-polarised): 16 s on 16 vCPUs (Intel Xeon).", "r²SCAN+D3 single point with band energies (8 atoms, 256 k-points, bands at 11 k-points, spin-polarised): 51 s on 4 vCPUs (Intel Xeon).", "s-dftd3, D3 dispersion energies at several volumes (2 atoms): 1 s on 4 vCPUs (AMD EPYC).", "Together these used 48 vCPU-minutes."]}}